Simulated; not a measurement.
{"formula": "CaMg2Pt2", "space_group": "I4/mmm", "property": "electric field gradients and quadrupole couplings", "method": {"name": "r²SCAN", "program": "dft", "known_error": "These runs use's own PAW data, which differ from the ground state's."}, "notes": ["The gradients are for atoms at rest. Vzz is the tensor's principal value of largest size. A coupling is the size of eQVzz/h, for the isotope's tabulated quadrupole moment Q (Stone, IAEA, INDC(NDS)-0833, 2021).", "Spin–orbit coupling is left out, which can move the gradients at and beside Pt. In our tests it moved some heavy elements' by next to nothing, and Bi's in Bi₂Se₃ by over half.", "We haven't compared a gradient at Pt with measurement, so the known error doesn't cover it."], "caution": "Some of these results are doubtful; see the notes after them.", "values": {"sites": {"Ca": {"Vzz_1e21_V_per_m2": 2.69, "asymmetry": 0.0, "isotope": "43Ca", "quadrupole_coupling_size_MHz": 2.65, "highest_NQR_line_MHz": 0.568}, "Mg": {"Vzz_1e21_V_per_m2": 0.15, "asymmetry": 0.0, "isotope": "25Mg", "quadrupole_coupling_size_MHz": 0.743, "highest_NQR_line_MHz": 0.223}, "Pt": {"Vzz_1e21_V_per_m2": -17.6, "asymmetry": 0.0, "Vzz_axis": "along c (towards a neighbouring Pt)"}}}, "structure": {"cell": {"a": 4.155, "c": 11.854}, "sites": [["Ca", "2a", 0, 0, 0], ["Mg", "4d", 0, 0.5, 0.25], ["Pt", "4e", 0, 0, 0.3904]], "relaxed_in": "r²SCAN", "starting_structure": "a calculated one from the Open Quantum Materials Database"}, "ground_state": {"method": "r²SCAN", "program": "dft", "energy_above_hull_meV_per_atom": 43, "magnetic_order": "none"}, "notes_on_the_results": {"notes": ["By Löwdin's projections in the DFT code, Pt's d orbitals hold 9.41 electrons, and dxy + dx²−y² − (dxz + dyz)/2 − dz² is +0.08, with z along the axis of Vzz. These counts move charge from anions to cations, so they compare only between sites with like neighbours, and to about 0.03 electron. A positive imbalance makes Vzz more positive, but uneven p orbitals, which aren't counted, often outweigh it.", "The gradient at Pt is what is left of large parts that cancel.", "At Ca and Mg, a coarser mesh of k-points may change the gradient by up to a quarter, or by 0.04 × 10²¹ V/m² where it is small."]}, "run_times": {"this_property": ["r²SCAN single point with electric field gradients (5 atoms, 4,000 k-points): 81 s on 4 vCPUs (Intel Xeon).", "r²SCAN single point with electric field gradients on a coarser k-mesh as a check (5 atoms, 1,944 k-points): 10 s on 4 vCPUs (AMD EPYC).", "r²SCAN single point (5 atoms, 864 k-points): 12 s on 4 vCPUs (AMD EPYC).", "Together these used 6.9 vCPU-minutes."]}}